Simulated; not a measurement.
{"molecule": "ZrCpMe3", "what": "The cross section and rate for the ionisation of (cyclopentadienyl)trimethylzirconium by electrons, with its polarisability, in the gas", "formula": "C8H14Zr", "ligands": {"Cp": "cyclopentadienyl", "Me": "methyl"}, "about": "Each species is calculated as one molecule in vacuum, in its lowest form found. Molecules are chosen to fill series, and some have never been made.", "series": ["The ions of MCpMe3, in the gas", "The ions of ZrCpX3, in the gas", "The ions of ZrCp₄₋ₙMeₙ, in the gas", "The ions of ZrCpMeₙ, in the gas"], "method": {"structure": "The lowest form found of the neutral, a singlet, from starts that the learned potential OrbMol-v2 proposed. It was relaxed in ωB97X-D3(BJ), in PySCF.", "cross_section": "The binary-encounter-Bethe (BEB) model of Kim and Rudd (Phys. Rev. A 50, 3954), a formula with no fitted constant, on the binding and kinetic energies of Hartree–Fock orbitals from PySCF 2.15.1. Those are in def2-TZVP. The level with the largest share (50%) of the orbital that ωB97X-D3(BJ)'s ion lacks is moved to ωB97M-V's vertical ionisation energy, as is any that lies above that, and the others keep Hartree–Fock's energies, which are often too deep. The rates depend strongly on those levels, so they're rougher than the peak. It's the total over all the ions that a collision gives, but leaves out excitation followed by autoionisation. Orbitals of like energies are listed together. Atoms beyond Ne have that basis uncontracted, and SBKJC core potentials, after Huo and Kim (Chem. Phys. Lett. 319, 576). Ionisation from those cores is left out.", "on_G₀W₀'s_levels": "The same sum, on ωB97X-D3(BJ)'s orbitals in that basis, with their binding energies from PySCF's G₀W₀ (density-fitted, by analytic continuation), and with no level moved. Each estimates a band of the photoelectron spectrum, without spin–orbit coupling, though beyond about 20 eV a real band often breaks up into satellites. Levels that DFT puts deeper than 40 eV only keep DFT's energies, and are marked so. A level's make-up is Löwdin's, in the free atoms' orbitals.", "dipole_and_polarisability": "ωB97M-V without its VV10 term, in PySCF, with all electrons in x2c-TZVPPall and diffuse functions. The polarisability is the electronic part alone, from the dipole in small static fields."}, "checks_against_measurements": ["On 1 measured peak cross section of a transition metal's compound, BEB on Hartree–Fock's levels is off by 0.30 Å² (2.0%), but that is too few to judge. BEB on G₀W₀'s levels is off by 9.7%.", "The rates, and the cross sections away from the peak, aren't checked.", "On 23 measured first photoelectron bands of transition metals' compounds (mostly closed shells), G₀W₀ is off by a mean of 0.25 eV (2.6%) and at most 0.7 eV, which passes the limit of 5% that was set beforehand. Their deeper levels aren't checked.", "On 16 measured polarisabilities (of hydrides, halides, three metallocenes and OsO4), ωB97M-V is off by a mean of 0.31 Å³ (3.6%), which passes the limit of 6% that was set beforehand, as do its trends. It had no case like this one, so this counts as unchecked."], "vertical_ionisation_energy_eV": {"ωB97M-V": 9.0, "PBE0-D3(BJ)": 8.55, "r²SCAN-D4": 8.29, "B2GP-PLYP-D3(BJ)": 8.83}, "Hartree–Fock_orbitals_[binding_eV,kinetic_eV,electrons]": [[9.5, 29.7, 4], [10.3, 29.0, 2], [10.3, 32.2, 4, "moved to the ionisation energy"], [14.0, 25.3, 6], [14.3, 24.4, 6], [14.8, 36.2, 4], [15.1, 25.5, 2], [15.5, 34.1, 4], [19.7, 26.0, 2], [20.6, 35.7, 4], [24.2, 32.7, 6], [26.7, 41.4, 4], [32.3, 39.1, 2], [41.0, 40.5, 6], [68.3, 27.7, 2], [305.3, 435.9, 16]], "BEB_cross_section_Å²": {"10 eV": 0.505, "12 eV": 2.07, "15 eV": 4.52, "20 eV": 10.0, "30 eV": 17.6, "50 eV": 23.7, "70 eV": 24.8, "100 eV": 24.0, "200 eV": 18.8, "500 eV": 10.9, "1000 eV": 6.59}, "its_peak": {"eV": 72, "Å²": 24.8}, "BEB_rate_coefficient_for_Maxwellian_electrons_m³_per_s": {"kT = 2 eV": {"value": 9.6e-16, "with_the_methods'_highest_and_lowest_ionisation_energies": [9.6e-16, 1.2e-15]}, "kT = 3 eV": {"value": 6.7e-15, "with_the_methods'_highest_and_lowest_ionisation_energies": [6.7e-15, 7.8e-15]}, "kT = 5 eV": {"value": 3.8e-14, "with_the_methods'_highest_and_lowest_ionisation_energies": [3.8e-14, 4.2e-14]}, "kT = 10 eV": {"value": 1.8e-13, "with_the_methods'_highest_and_lowest_ionisation_energies": [1.8e-13, 1.9e-13]}}, "on_G₀W₀'s_levels": {"G₀W₀_levels_[binding_eV,kinetic_eV,electrons,make-up]": [[9.0, 32.2, 4, "84% C 2p"], [9.4, 29.5, 2, "74% C 2p"], [9.5, 32.7, 4, "68% C 2p, 24% Zr 4d"], [13.2, 26.0, 6, "58% C 2p, 38% H 1s"], [13.4, 24.9, 4, "57% C 2p, 36% H 1s"], [13.5, 27.2, 4, "75% C 2p"], [13.5, 35.1, 4, "75% C 2p, 21% H 1s"], [14.1, 34.9, 4, "70% C 2p, 27% H 1s"], [17.8, 26.3, 2, "56% C 2p, 30% H 1s"], [18.3, 36.5, 4, "49% C 2p, 25% C 2s"], [21.0, 33.5, 6, "50% C 2s, 41% H 1s"], [22.8, 42.1, 4, "54% C 2s, 29% C 2p"], [27.2, 39.7, 2, "62% C 2s, 23% C 2p"], [36.1, 40.4, 6, "95% Zr 4p"], [60.2, 27.8, 2, "94% Zr 4s", "DFT's"], [279.4, 435.5, 16, "99% C 1s", "DFT's"]], "BEB_cross_section_Å²": {"10 eV": 0.573, "12 eV": 2.2, "15 eV": 5.49, "20 eV": 11.7, "30 eV": 20.2, "50 eV": 26.6, "70 eV": 27.7, "100 eV": 26.6, "200 eV": 20.7, "500 eV": 11.9, "1000 eV": 7.2}, "its_peak": {"eV": 69, "Å²": 27.7}, "BEB_rate_coefficient_for_Maxwellian_electrons_m³_per_s": {"kT = 2 eV": 1.1e-15, "kT = 3 eV": 7.6e-15, "kT = 5 eV": 4.4e-14, "kT = 10 eV": 2.1e-13}, "agreement": "Its first level, at 9.03 eV, is within 1% of ωB97M-V's vertical ionisation energy without its spin–orbit shift. Its peak is 12% above that on Hartree–Fock's levels, and its rate at kT = 3 eV is 14% above theirs."}, "in_ωB97M-V": {"dipole_moment_D": 1.36, "mean_polarisability_Å³": 20.1}, "atoms_in_ωB97X-D3(BJ)_Å": "Zr 0.000 0.000 0.000; C -1.597 -1.460 -1.271; C -0.710 -2.329 -0.588; C 0.587 -2.159 -1.134; C 0.501 -1.179 -2.156; C -0.845 -0.748 -2.239; H -2.664 -1.352 -1.077; H -0.974 -2.995 0.235; H 1.489 -2.681 -0.816; H 1.329 -0.805 -2.759; H -1.230 0.016 -2.916; C 1.532 -0.620 1.497; H 2.542 -0.745 1.066; H 1.592 0.204 2.237; H 1.291 -1.544 2.052; C -1.820 0.584 1.150; H -1.485 1.329 1.900; H -2.300 -0.244 1.701; H -2.598 1.069 0.533; C 0.778 1.868 -0.936; H 0.906 2.598 -0.110; H 0.101 2.329 -1.676; H 1.764 1.746 -1.418", "run_times": ["ωB97X-D3(BJ) relaxations of a neutral species, with its vibrations, and its single points in four functionals and with spin–orbit coupling, and its ions at that structure, its Hartree–Fock orbitals and its dipole in small fields, in PySCF (23 atoms): 1,567 s on 8 vCPUs (AMD EPYC).", "ωB97X-D3(BJ) single points of a neutral and its cation, with the neutral's Hartree–Fock orbitals and G0W0 levels, in PySCF (23 atoms): 256 s on 8 vCPUs (AMD EPYC)."]}